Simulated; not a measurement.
{"formula": "C36H26Cd2Cl4N8", "space_group": "P-1", "property": "relaxed structure and formation energy", "method": {"name": "r²SCAN+rVV10", "program": "dft", "known_error": "On molecular and organic crystals with hydrogen in our tests, none with a Hubbard U, it put 14 formation energies 0.1 eV per atom below their measured enthalpies, and made volumes 5% too small, on average. Its competing phases and elements may have used any of our builds. Put on one zero, their energies agreed within 0.13 meV per atom in nine of ten, but about one magnetic run in fifty ended in another state."}, "notes": ["The hull is built from a list of measured and predicted phases of these elements, in the same method. Most of those were relaxed by a learned potential and then loosely by DFT, which in a few left the potential's cell as it was.", "The formation energy leaves out zero-point energy, which matters with so much hydrogen.", "The cohesive energy is relative to free atoms, and not to free molecules.", "An organic compound can lie far above the hull and still keep, since its bonds change only over high barriers.", "The groups are judged by their atoms' distances, and leave out bonds to metals.", "A label such as C1 counts that element's sites, in the structure's order.", "The formation energy is relative to hcp Cd, graphite, N₂ molecules, H₂ molecules and Cl₂ molecules.", "Our list of phases has no other structure of this formula, so none was compared.", "In a crystal of molecules, the gap in r²SCAN+rVV10 was typically 35 to 45% narrower than by G₀W₀ in our tests."], "structure": {"cell": {"a": 9.346, "b": 9.274, "c": 9.796, "alpha": 88.19, "beta": 80.21, "gamma": 86.75}, "sites": [["Cd", "2i", 0.2291, 0.2405, 0.2723], ["C", "2i", 0.04, 0.3142, 0.7466], ["C", "2i", 0.0431, 0.174, 0.8003], ["C", "2i", 0.0614, 0.4902, 0.5449], ["C", "2i", 0.0693, 0.3374, 0.6037], ["C", "2i", 0.0767, 0.0607, 0.7095], ["C", "2i", 0.1089, 0.0925, 0.5689], ["C", "2i", 0.2051, 0.5304, 0.466], ["C", "2i", 0.2832, 0.7386, 0.5997], ["C", "2i", 0.2811, 0.5756, 0.9747], ["C", "2i", 0.2948, 0.636, 0.4958], ["C", "2i", 0.3239, 0.7084, 0.0098], ["C", "2i", 0.3689, 0.4956, 0.8726], ["C", "2i", 0.3951, 0.8269, 0.6007], ["C", "2i", 0.4017, 0.514, 0.3086], ["C", "2i", 0.4563, 0.7549, 0.9416], ["C", "2i", 0.4664, 0.2878, 0.6024], ["C", "2i", 0.4789, 0.1882, 0.5017], ["C", "2i", 0.4983, 0.5519, 0.805], ["N", "2i", 0.1052, 0.2275, 0.5158], ["N", "2i", 0.2719, 0.4603, 0.3531], ["N", "2i", 0.4206, 0.6241, 0.3939], ["N", "2i", 0.4591, 0.3202, 0.1576], ["H", "2i", 0.0155, 0.4063, 0.8138], ["H", "2i", 0.0202, 0.1551, 0.9114], ["H", "2i", 0.0334, 0.562, 0.6329], ["H", "2i", 0.077, 0.9497, 0.7474], ["H", "2i", 0.1419, 0.0079, 0.4941], ["H", "2i", 0.1862, 0.7422, 0.6783], ["H", "2i", 0.181, 0.5312, 0.0269], ["H", "2i", 0.2596, 0.7745, 0.0892], ["H", "2i", 0.337, 0.3898, 0.8507], ["H", "2i", 0.3908, 0.9067, 0.6799], ["H", "2i", 0.3709, 0.3019, 0.6805], ["H", "2i", 0.3901, 0.1186, 0.5008], ["H", "2i", 0.4966, 0.8569, 0.9658], ["Cl", "2i", 0.0379, 0.3004, 0.1306], ["Cl", "2i", 0.3154, 0.9856, 0.2555]], "relaxed_in": "r²SCAN+rVV10", "before_relaxation": {"source": "a measured one from the Crystallography Open Database", "space_group": "P-1", "cell": {"a": 9.617, "b": 9.698, "c": 10.175, "alpha": 89.54, "beta": 79.24, "gamma": 86.21}, "sites": [["Cd", "2i", 0.231, 0.2428, 0.2712], ["C", "2i", 0.039, 0.321, 0.7384], ["C", "2i", 0.0409, 0.1864, 0.7915], ["C", "2i", 0.0603, 0.4903, 0.5425], ["C", "2i", 0.0682, 0.342, 0.5998], ["C", "2i", 0.0729, 0.0753, 0.7009], ["C", "2i", 0.1085, 0.103, 0.564], ["C", "2i", 0.2045, 0.5274, 0.4646], ["C", "2i", 0.2771, 0.7349, 0.5966], ["C", "2i", 0.284, 0.5801, 0.9759], ["C", "2i", 0.2895, 0.6313, 0.4935], ["C", "2i", 0.3271, 0.7074, 0.0126], ["C", "2i", 0.3721, 0.5039, 0.87], ["C", "2i", 0.386, 0.8202, 0.5955], ["C", "2i", 0.3992, 0.5078, 0.3108], ["C", "2i", 0.455, 0.7524, 0.946], ["C", "2i", 0.4744, 0.2953, 0.6065], ["C", "2i", 0.4894, 0.1952, 0.5059], ["C", "2i", 0.499, 0.5565, 0.8042], ["N", "2i", 0.1061, 0.2332, 0.5127], ["N", "2i", 0.2728, 0.4552, 0.3539], ["N", "2i", 0.4158, 0.6173, 0.3921], ["N", "2i", 0.4597, 0.3183, 0.155], ["H", "2i", 0.0181, 0.3966, 0.7959], ["H", "2i", 0.0216, 0.1716, 0.8834], ["H", "2i", 0.0351, 0.554, 0.6188], ["H", "2i", 0.0704, 0.9847, 0.7313], ["H", "2i", 0.1351, 0.029, 0.5051], ["H", "2i", 0.1964, 0.7438, 0.6631], ["H", "2i", 0.1996, 0.5463, 0.02], ["H", "2i", 0.2708, 0.7606, 0.0804], ["H", "2i", 0.3456, 0.4191, 0.8443], ["H", "2i", 0.3784, 0.8882, 0.6609], ["H", "2i", 0.3925, 0.3037, 0.6717], ["H", "2i", 0.4164, 0.1371, 0.5049], ["H", "2i", 0.4837, 0.8359, 0.9724], ["Cl", "2i", 0.0471, 0.294, 0.1331], ["Cl", "2i", 0.323, 0.9972, 0.2537]]}}, "values": {"formation_energy_eV_per_atom": -0.085, "energy_above_hull_meV_per_atom": 214, "cohesive_energy_eV_per_atom": 5.14, "band_gap_eV": 2.28, "gap_is_direct": true, "least_direct_gap_eV": 2.28, "density_g_per_cm3": 1.86, "volume_Å3_per_atom": 10.99, "magnetic_order": "none", "covalent_groups_of_non_metals_per_formula_unit": {"C36H26N8": 1}, "dimensions_of_bonding": 0, "is_polar": false, "nearest_neighbours_Å": {"C–H": 1.08, "C–N": 1.33, "Cd–N": 2.29, "Cd–Cl": 2.46}, "neighbours": {"Cd": "3 N (1 at 2.29, 1 at 2.40 and 1 at 2.47 Å) and 2 Cl at 2.46 and 2.47 Å [distorted CdN₃Cl₂ square pyramid]", "C1, C2, C5, C8, C9, C11, C12, C13 and C17": "1 H at 1.08 Å and 2 C at 1.36 to 1.41 Å (C–C–C 118 to 122°)", "C3": "1 H at 1.09 Å and 3 C (1 at 1.49, 1 at 1.52 and 1 at 1.56 Å)", "C4, C7, C10 and C18": "1 N at 1.34 to 1.41 Å and 2 C at 1.39 to 1.52 Å", "C6, C15 and C16": "1 H at 1.08 to 1.09 Å, 1 N at 1.33 to 1.38 Å and 1 C at 1.36 to 1.39 Å (N–C–C 119 to 123°)", "C14": "2 N at 1.34 and 1.38 Å and 1 C at 1.45 Å", "N1, N2 and N4": "2 C at 1.33 to 1.35 Å (110 to 120° apart) and 1 Cd at 2.29 to 2.47 Å", "N3": "3 C (2 at 1.38 and 1 at 1.41 Å)", "H1, H2, H3, H4, H5, H6, H7, H8, H9, H10, H11, H12 and H13": "1 C at 1.08 to 1.09 Å", "Cl1 and Cl2": "1 Cd at 2.46 to 2.47 Å"}, "lowest_mixture_of_other_formulas": [{"formula": "C", "share_of_atoms": 0.467}, {"formula": "Cd(NH3)2Cl2", "space_group": "C2/m", "share_of_atoms": 0.289, "formation_energy_eV_per_atom": -0.738, "structure_is_from": "the Materials Project"}, {"formula": "NH3", "space_group": "P2_13", "share_of_atoms": 0.21, "formation_energy_eV_per_atom": -0.365, "structure_is_from": "the Materials Project"}, {"formula": "CH4", "space_group": "I-43m", "share_of_atoms": 0.033, "formation_energy_eV_per_atom": -0.258, "structure_is_from": "the Materials Project"}], "energy_above_that_mixture_meV_per_atom": 214}, "measured": ["Measured at an unlisted temperature: a = 9.617 Å, b = 9.698 Å, c = 10.175 Å, α = 89.54°, β = 79.24° and γ = 86.21° (Ou et al., RSC Adv., 2015; COD 7219747). The relaxed volume is 10.2% smaller. In the measured cell, the relaxed fractional coordinates put every atom but H within 0.18 Å of its measured place, and every H within 0.39 Å. A measured place of H is often rough, above all where it was found with X-rays, which hardly see H and put it too near the atom that it is bonded to."], "notes_on_the_results": {"notes": ["DFT reaches this structure both by itself and after a learned potential has taken the relaxation's first steps. No distortion of lower symmetry was looked for, except any that an order of spins or orbitals brings, so the crystal may be unstable against one.", "Its volume ends 10% smaller than in the measured structure from which it began. The calculation leaves out thermal and zero-point expansion.", "The strongest bonds, judged by their lengths, form separate Cd₂C₃₆N₈H₂₆Cl₄ groups, and the shortest contact between those is H–H at 2.20 Å. Between atoms other than H it is C–N at 3.16 Å.", "No moments survive from a start with parallel spins.", "The band gap is direct, at the zone-boundary point k = (0, 0.5, 0.5). The valence bands are as high at the zone-boundary point k = (0, 0, 0.5), to within 0.01 eV. Here k is in the reciprocal axes of the conventional cell."]}, "run_times": {"relaxation_and_ground_state": ["The learned potential PET-MAD, first guess at the structure, which DFT may not use (76 atoms): 78 s on 4 vCPUs (AMD EPYC).", "r²SCAN+rVV10 single point, 2 runs (76 atoms, 12 k-points, spin-polarised): 20 to 27 s each on 16 vCPUs (Intel Xeon).", "r²SCAN+rVV10 relaxation, 5 runs (76 atoms): from 11 s (12 k-points, 2 steps) to 51 s (12 k-points, 12 steps) on 16 vCPUs (Intel Xeon), summing to 2.6 min.", "r²SCAN+rVV10 single point with band energies, 2 runs (76 atoms, 12 k-points): 21 s (bands at 15 k-points) and 49 s (bands at 68 k-points) on 16 vCPUs (Intel Xeon).", "Together these used 79 vCPU-minutes."]}}